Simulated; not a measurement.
{"formula": "Ti2InN", "space_group": "R-3m", "property": "orbital make-up of the electronic states", "method": {"name": "r²SCAN, with Löwdin's projections of the states", "program": "our DFT code", "known_error": "In our tests on 61 crystals, our DFT code and VASP agreed within 0.05 eV on a centre and 1 point on a share nine times in ten, but another choice of orbitals often changes a share by 10 to 60% of itself, and typically moves a centre by 0.1 eV, or by 0.3 for an early metal's d and 0.7 for a metal's p."}, "notes": ["Our DFT code projects the states on free atoms' orbitals, made orthogonal by Löwdin's method, and our own script averages over energy, so counts and shares are approximate.", "A shell's centre is the mean energy of the middle 80% of its filled states, over all its element's atoms, and its marks are the means around their 10% and 90% points. Its count includes its share of the bonds, so a formally empty shell has one too.", "What a shell has below the lowest energy that is counted, as in the 2s bands of N, O and F, is left out, so its count can be short.", "Energies are from the Fermi level, and states are counted down to −12 eV, or −17 for In 5s. A shell may have gaps between its marks, so its centre is a mean and needn't be a level. Weight in a distant band can pull a mark far out, and the centre too.", "Densities of states are of both spins, and are converged to about 5%, except beside narrow peaks and in dips. Those at the Fermi level are averaged over about 0.1 eV, so beside a steep edge they take in its tail.", "The rest of the states lies in shells that aren't named, such as most elements' outer s, or in no orbital, as between the atoms. Most metals' empty p shells aren't projected on, so their neighbours' counts and shares take in part of that weight.", "These states are calculated without spin–orbit coupling, which would split In 5p."], "caution": "The crystal's structure or ground state is in some doubt; see the notes after the results.", "structure": {"cell": {"a": 3.066, "c": 21.13}, "sites": [["Ti", "6c", 0, 0, 0.2196], ["In", "3a", 0, 0, 0], ["N", "3b", 0, 0, 0.5]], "relaxed_in": "r²SCAN", "starting_structure": "a calculated one from the Alexandria database"}, "values": {"filled_shells": {"Ti 3d": {"electrons_per_atom": 2.7, "centre_eV": -2.52, "lower_mark_eV": -6.0, "upper_mark_eV": -0.3}, "In 5s": {"electrons_per_atom": 1.1, "centre_eV": -6.11, "lower_mark_eV": -9.4, "upper_mark_eV": -2.5}, "In 5p": {"electrons_per_atom": 2.3, "centre_eV": -3.4, "lower_mark_eV": -7.6, "upper_mark_eV": -1.2}, "N 2p": {"electrons_per_atom": 4.1, "centre_eV": -5.66, "lower_mark_eV": -6.8, "upper_mark_eV": -4.8}}, "states_at_the_fermi_level_per_eV_per_atom": 0.59, "mean_states_per_eV_per_atom_in_ranges_from_the_fermi_level": {"−1.5 to 0 eV": 0.45, "−0.3 to 0 eV": 0.59, "0 to 0.3 eV": 0.52, "0 to 1.5 eV": 0.79}, "shares_at_the_fermi_level_percent": {"Ti 3d": 88, "In 5p": 5, "N 2p": 2, "In 5s": 1, "the rest": 4}, "states_at_the_fermi_level_per_eV_per_atom_of_its_element": {"Ti 3d": 1.04, "In 5s": 0.018, "In 5p": 0.13, "N 2p": 0.038}}, "ground_state": {"method": "r²SCAN", "program": "our DFT code", "energy_above_hull_meV_per_atom": 37, "magnetic_order": "none"}, "notes_on_the_results": {"notes": ["Within 1.5 eV of the Fermi level the density of states, per eV and atom and averaged over about 0.1 eV, is highest (1.25) at +1.10 eV. It stays above half of that from +0.28 to +1.33 eV. Within 1.5 eV of the Fermi level it is lowest (0.27) at −0.45 eV.", "The remaining notes are on the crystal's structure and ground state.", "The crystal lies 37 meV per atom above another structure of this formula, one from the Materials Project in space group P6_3/mmc."]}, "run_times": {"this_property": ["Our DFT code, r²SCAN single point with density of states (4 atoms, 13×13×13 k-mesh, 25×25×25 k-mesh for the density of states): 12 s on 16 vCPUs (AMD EPYC)."]}}